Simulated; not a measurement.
{"formula": "La2SeF4", "space_group": "P4_2/mnm", "property": "spin–orbit splittings at the band edges", "method": {"name": "r²SCAN with spin–orbit coupling", "program": "dft", "known_error": "In our tests on 11 semiconductors with no atom heavier than tellurium, r²SCAN's split-off energies were typically 5% under the measured ones (in Carrier and Wei, arXiv:cond-mat/0403409), while its gaps are usually too narrow, and its spin splittings have had only one test against measurement (Sakano et al., arXiv:1205.3005)."}, "notes": ["The bands, and so the gap, were made self-consistent with spin–orbit coupling, with no atom moved.", "The crystal has an inversion, which with time reversal keeps every level twofold, so no band's spins are split.", "The remaining notes are on the crystal's structure and ground state.", "The gap of a halide in r²SCAN is typically 25 to 35% too narrow, by our tests."], "values": {"r²SCAN_gap_without_the_coupling_eV": 3.7, "r²SCAN_gap_with_the_coupling_eV": 3.69, "valence_top_at": "Γ", "conduction_bottom_at": "Γ", "valence_spin_splitting_meV": 0, "valence_spin_splitting_coefficient_α_eV_Å": 0, "conduction_spin_splitting_meV": 0, "conduction_spin_splitting_coefficient_α_eV_Å": 0}, "structure": {"cell": {"a": 7.636, "c": 4.001}, "sites": [["La", "4f", 0.279, 0.279, 0], ["Se", "2a", 0, 0, 0], ["F", "8i", 0.1693, 0.5889, 0]], "relaxed_in": "r²SCAN", "starting_structure": "a calculated one from the Alexandria database"}, "ground_state": {"method": "r²SCAN", "program": "dft", "energy_above_hull_meV_per_atom": 43, "magnetic_order": "none"}, "notes_on_the_results": {"notes": ["Without the coupling, neither edge is a threefold level that lies clear of the other bands, so no split-off energy is given.", "The remaining notes are on the crystal's structure and ground state.", "The crystal lies 43 meV per atom above another structure of this formula, one built by analogy with a form of Ce₂SeF₄, in space group R-3m."]}, "run_times": {"this_property": ["r²SCAN+SOC single point with band energies (14 atoms, 54 k-points, with a search for the band edges over many further k-points): 10 s on 16 vCPUs (AMD EPYC)."]}}